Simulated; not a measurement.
{"formula": "Ca3MnO4", "space_group": "C2/m", "property": "magnetic ground state among collinear orders", "method": {"name": "r²SCAN+U (U = 1.7 eV on Mn)", "program": "dft", "known_error": "On oxides and halides with a U in our tests, it told rightly whether a magnet has a net moment or is an antiferromagnet in 158 of 184, missed measured ordered moments by 0.3 μB on average, and gave an order to 10 of 11 that really have none. Its competing phases and elements may have used one too. Put on one zero, their energies agreed within 0.13 meV per atom in nine of ten, but about one magnetic run in fifty ended in another state."}, "notes": ["The moments are spins alone, and a site's is that within a sphere whose radius is about 0.4 of its atom's shortest bond.", "A label such as O2 counts that element's sites, in the structure's order.", "In our tests on oxides of divalent Mn or Ni, the gap in r²SCAN with a U was mostly too narrow, by up to 1.8 eV."], "caution": "Some of these results are doubtful; see the notes after them.", "values": {"magnetic_order": "antiferromagnetic", "kind_of_order_is_decided_in_this_method": true, "net_moment_μB_per_formula_unit": 0.0, "site_moments_μB": {"Mn": [4.34, -4.34], "O2": [0.03, -0.03]}, "list_of_orders": [{"order": "the ground state's order (spins opposed in all of the Mn–Mn pairs at 3.33 Å, half at 5.75 Å and none at 5.77 Å)", "energy_meV_per_magnetic_atom": -2.9}, {"order": "spins opposed in all of the Mn–Mn pairs at 3.33 Å, half at 5.75 Å and all at 5.77 Å", "energy_meV_per_magnetic_atom": -2.6}, {"order": "spins opposed in half of the Mn–Mn pairs at 3.33 Å, 3/4 at 5.75 Å and none at 5.77 Å", "energy_meV_per_magnetic_atom": -1.7}, {"order": "spins opposed in none of the Mn–Mn pairs at 3.33 Å, all at 5.75 Å and all at 5.77 Å", "energy_meV_per_magnetic_atom": -0.6}, {"order": "parallel spins", "energy_meV_per_magnetic_atom": 0}]}, "structure": {"cell": {"a": 11.007, "b": 3.331, "c": 5.77, "beta": 99.89}, "sites": [["Ca", "2a", 0, 0, 0], ["Ca", "4i", 0.2489, 0, 0.7458], ["Mn", "2d", 0, 0.5, 0.5], ["O", "4i", 0.1198, 0, 0.3805], ["O", "4i", 0.3754, 0, 0.131]], "relaxed_in": "r²SCAN+U (U = 1.7 eV on Mn)", "starting_structure": "a calculated one from the Materials Project"}, "ground_state": {"method": "r²SCAN+U", "program": "dft", "energy_above_hull_meV_per_atom": 20}, "notes_on_the_results": {"notes": ["By their coarse meshes of k-points, the list's energies can be several meV off.", "Spins are opposed in all of the Mn–Mn pairs at 3.33 Å. The spins form alternating (110) layers, 3.2 Å apart.", "This is the lowest state found from seven collinear starts. The list's distances and energies, per Mn, are from rougher runs with fewer k-points, on the structure relaxed from parallel spins. With the two compared states relaxed and with the full k-points, this state lies 3.1 meV per Mn below parallel spins. The list leaves out further states, from −0.6 up."]}}